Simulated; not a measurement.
{"formula": "Rb3Tl2I5", "space_group": "C2/m", "property": "point defect", "of": {"defect": "Te on I's site", "site": ["I", "2c", 0, 0, 0.5]}, "method": {"name": "r²SCAN+rVV10 supercell at one k-point, searched from several starting structures in PBEsol, corrected for its size, and set against HSE06's band edges", "program": "VASP 6.6.1, with our DFT code for the band edges and the permittivity, and pydefect 0.10.1 for the correction", "known_error": "Twenty-four acceptors' levels were 0.26 eV from measured ones on average, and mostly too deep, and localised holes were up to 0.8 eV too deep; formation energies were 0.5 eV off for Schottky and Frenkel pairs, nearly all in halides, and a like calculation of neutral oxygen vacancies was 0.8 eV off."}, "notes": ["Charges from +3 to −1 were calculated, in a supercell of 50 atoms whose images lie 12.4 Å apart. There, at one mean-value k-point, away from Γ, VASP relaxed 21 defect structures with PBEsol, and then, with r²SCAN+rVV10, the best at each charge that the defect held. A relaxation stops, often at its first step in the second functional, once it is predicted to gain under 4 meV more in the first or 8 meV in the second, and that gain is counted. One that runs out of steps may have up to 50 meV left. The size correction (after Kumagai and Oba) uses a static permittivity of 6.9 to 8.9 by axis. Of three sites it is on the one that is lowest at a charge of −1, by 0.10 and 0.45 eV in PBEsol. Its other charges were started only there, and on another site its levels may differ.", "Each charge's spin was chosen at a k-point that splits degenerate levels, and in PBEsol unless another came close there, so a higher one may be the true one. Only the nearest neighbours are listed, so longer bonds may be left out. In such a compound of Tl, HSE06's gap may be too wide as well as too narrow, and the levels' depths err with it. The edges' error also passes into the formation energies of charged states, and of those with a shallow or localised carrier.", "The remaining notes are on the crystal's structure and ground state.", "Without spin–orbit coupling, the gap in r²SCAN+rVV10 of a halide of Tl or Pb is typically about 10% too narrow.", "With spin–orbit coupling a gap in r²SCAN+rVV10 is usually too narrow, so it needn't be nearer the real one than the gap without."], "caution": "Some of these results are doubtful; see the notes after them.", "values": {"host_band_gap_eV": 3.81, "stable_charges": [1, 0, -1], "transition_levels": [{"charges": "+1/0", "above_valence_band_eV": null, "below_conduction_band_eV": null}, {"charges": "0/-1", "above_valence_band_eV": 1.57, "below_conduction_band_eV": 2.23, "kind": "hole localised at the defect"}], "formation_energy_with_fermi_level_at_valence_band_top_eV": {"+1": 0.58, "0": 0.84, "-1": 2.42}, "formation_energy_with_fermi_level_in_mid_gap_eV": 0.51, "growth_for_these_energies": {"favours_the_defect": "most", "chemical_potentials_from_elements_at_0_K_eV": {"Te": -0.32, "I": -1.06}, "in_equilibrium_with": ["the phases into which the crystal would decompose, in its place", "I₂ gas at 1000 K and 1 bar", "solid TlI from the Materials Project", "solid Tl₅Te₂I (structure by analogy)"]}, "unpaired_electrons": {"+1": null, "0": 1, "-1": 0}, "capture_of_a_carrier": {"charge_before": 0, "captures": "electron", "zero_phonon_line_eV": 2.23, "relaxation_energy_eV": 0.5, "mean_phonon_energy_meV": 9, "huang_rhys_factor": 59.1, "classical_barrier_to_nonradiative_capture_eV": 1.48, "emission_peak_if_radiative_eV": 1.73, "emission_width_at_300_K_eV": 0.38}}, "structure": {"cell": {"a": 16.777, "b": 5.072, "c": 12.377, "beta": 119.38}, "sites": [["Rb", "2a", 0, 0, 0], ["Rb", "4i", 0.2038, 0, 0.7958], ["Tl", "4i", 0.4021, 0, 0.5961], ["I", "2c", 0, 0, 0.5], ["I", "4i", 0.1962, 0, 0.3111], ["I", "4i", 0.402, 0, 0.1075]], "relaxed_in": "r²SCAN+rVV10", "starting_structure": "a calculated one from the Alexandria database"}, "ground_state": {"method": "r²SCAN+rVV10", "program": "our DFT code", "energy_above_hull_meV_per_atom": 13, "magnetic_order": "none"}, "notes_on_the_results": {"notes": ["Aligned by the mean electrostatic potential, HSE06's valence-band top lies 0.22 eV below r²SCAN+rVV10's, and its conduction-band bottom 0.19 eV above r²SCAN+rVV10's, whose gap is 3.40 eV with the supercell's settings. These values leave out spin–orbit coupling, which narrows the ground state's gap by 0.44 eV. Unless it is said below, a deep level stays put while those edges move, so its depth changes by that edge's shift.", "The level (+1/0) isn't settled, since if the localised hole comes out too deep, it comes out too near the valence band. The crossing (+1/−1) doesn't depend on that, and lies 0.92 eV above the valence-band top. At the level (0/−1) the hole is localised on and around one Te (one with 2 Rb and 4 Tl neighbours). Its energy is taken from the orbital that it empties, in the distorted cell with that orbital filled, since r²SCAN would spread it out, and moves with the valence-band top from r²SCAN to HSE06.", "At a charge of −1, it has 4 Tl at 3.24 Å and 2 Rb at 3.57 Å, where I had 4 Tl at 3.53 Å and 2 Rb at 3.58 Å. At a charge of +1, it has 4 Tl at 2.89 to 3.51 Å and 2 Rb at 3.66 Å, where I had 4 Tl at 3.53 Å and 2 Rb at 3.58 Å, and one I atom has moved 0.9 Å towards the defect's site. At a charge of 0 the defect has the localised hole. 48% of its orbital is on one Te, with 34% in all on two Tl nearby. The Te's 4 bonds to Tl, of 3.24 Å, change by between −0.11 and +0.20 Å, and its 2 bonds to Rb, of 3.57 Å, lengthen by 0.07 Å.", "These energies put the crystal 13 meV per atom above its competing phases of other formulas, which is within the functional's error, so it is taken as level with them, which narrows the chemical potentials' range or fixes them.", "At a charge of 0 the defect can capture an electron from the conduction-band bottom, which frees 2.23 eV. The atoms then move, by 7.0 amu^½ Å in mass-weighted distance, and give 0.50 eV to phonons, so the emission peaks at 1.73 eV. Of that relaxation, 0.23 eV is the correction for the cell's size, mostly for the ions' polarisation beyond it. The motion and its forces are only those within the cell. By the forces that set off that motion, the phonons' mean energy is 9 meV, and so the Huang–Rhys factor is 59. That makes the band 0.15 eV wide at half its height in the cold, and 0.38 eV at 300 K. The two states' parabolas cross 1.5 eV up, which is the classical barrier to capture without light. Any error in HSE06's gap passes into these energies. Stiff modes rule the phonons' mean energy, so the Huang–Rhys factor is a lower bound. The electron is taken from its band's edge, though by this method it first traps itself in this crystal, by 0.31 eV, which would lower the zero-phonon line by as much. In our tests in GaN, this method's emission peaks were 0.15 to 0.9 eV too low.", "At a charge of +3 at least one starting structure didn't settle, or rearranged the whole cell, and is left out. The spin isn't settled, since with two unpaired electrons the charge of +1 lies only about 0.01 eV higher than with none.", "These further numbers aren't settled. A state at a charge of +2 isn't counted, since this method can't put a further, loosely held hole on the same footing as the trapped first one. If it is counted, then by r²SCAN+rVV10's own states, at +3, +2, +1, 0 and −1, without the trapped one, (+2/+1) lies 0.17 eV above the valence-band top.", "By this method a hole also traps itself in the perfect crystal, by 0.43 eV, so no more than the rest of its depth binds it to the defect.", "These numbers aren't settled, and are only for information. Counted from the valence-band top, the runs put the level (+1/0) at 0.27 eV.", "I₂ is taken as no richer than at 1000 K and 1 bar, and all else is at 0 K. With the Fermi level less than 1.39 eV below the conduction-band bottom its energy is below zero, so it would form until it had pushed the Fermi level back."]}, "run_times": {"this_property": ["Our DFT code, r²SCAN single point, 2 runs (10 atoms): 10 s (20 k-points) and 22 s (108 k-points) on 4 vCPUs (Intel Xeon).", "Our DFT code, r²SCAN single point with band energies (10 atoms, 20 k-points, bands at 62 k-points): 12 s on 16 vCPUs (Intel Xeon).", "Our DFT code, r²SCAN single point with band energies, 2 runs (10 atoms): 16 s (54 k-points, bands at 4 k-points) and 44 s (20 k-points, bands at 44 k-points) on 4 vCPUs (Intel Xeon).", "Our DFT code, HSE06 single point with band energies (10 atoms, 16 k-points, bands at 4 k-points): 77 s on 16 vCPUs (AMD EPYC).", "Our DFT code, r²SCAN DFPT Γ-point phonons, permittivity and Born charges with their ground state (10 atoms, 20 k-points, further k-points of its own for the field's response): 71 s on 16 vCPUs (Intel Xeon).", "pydefect, finite-size charge corrections, 28 runs: 2 to 5 s each on 4 vCPUs, summing to 80 s.", "Its runs, timed or not, include those on the perfect crystal, and any on an element, but not those behind its hull of competing phases."]}}